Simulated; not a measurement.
{"material": "ZrNi₃ on ZnO(0001)", "family": "contacts to zinc oxide and gallium oxide", "design": {"semiconductor": "ZnO", "face": "(0001)", "contact": "ZrNi3"}, "name": "ZrNi₃ on ZnO(0001)", "semiconductor": "ZnO", "semiconductor_face": "(0001)", "contact": "ZrNi3", "contact_structure": "relaxed from COD 1523228", "contact_space_group": "P6_3/mmc", "spin": "none, so any magnetic order is left out", "terminating_element": null, "segregated_element": null, "method": "Periodic cells of alternating semiconductor and contact, each with two interfaces and its own orientation of the contact, which takes the strain. The learned potential PET-MAD chose each cell's endings and arrangement. Our DFT code then relaxed all but the semiconductor's middle in r²SCAN (PAW, 480 eV). A barrier joins r²SCAN's Fermi level to the bulk's HSE06 band edges through the electrostatic potential in that middle, with spin–orbit coupling in the valence edge. It is the named face's, and the interface energy is the mean of that face's and the opposite one's. The interface energy is against the bulk semiconductor and the strained contact, whose strain energy is the learned potential's, at the chemical potentials given, which are in the middle of any range that is left free, and against the pure element for any added atoms. That with no reservoir has each cell at the potentials that favour it least, of those that the two crystals allow. A relaxation has settled once its forces are under 0.12 eV/Å and the next step promises under 0.03 eV, or once they are under 0.35 eV/Å and two steps have gained under 0.03 eV.", "check_against_measurements": {"summary": "This method failed its comparison with measurements on such contacts. Against published electron barriers of 28 contacts on ZnO and β-Ga₂O₃, it was 0.57 eV off (root mean square), and 0.28 eV too low on average. The difference between two contacts was 0.75 eV off, which is worse than the 0.25 eV of predicting none, as it makes barriers vary with the metal far more than measured ones do. Compounds and interface energies are unchecked. That comparison came before the search was made to favour stoichiometric faces, and a rerun of most of its cases was still worse than predicting none. The calculated gaps of ZnO and β-Ga₂O₃ are only 2.50 and 4.19 eV, against a measured 3.35 (as quoted in Allen's thesis, University of Canterbury, 2008) and 4.88 (as quoted by Mock et al., Physical Review B 96, 245205, 2017), so hole barriers are probably too low. So these values are this method's, and aren't known to be a real contact's.", "properties": {}}, "notes": ["on this polar face the barrier is rough, as the potential's slope in the semiconductor's middle is followed in a straight line to the face", "every interface is clean and at 0 K; the search lets the outer 3 to 4 Å of each crystal mix, which for a reactive metal can take up most or all of the contact, as that may be only 11 Å thick", "the search is short and can miss the lowest arrangement, and the barriers have no image lowering or band bending", "the k-mesh is shifted to leave out the zone's centre, so states at a band's very edge aren't sampled; a negative barrier means that the Fermi level lies in the band, and its size is rough", "VASP supplied the band edges' small steps from the k-mesh to the true extrema, and the spin–orbit shift", "in choosing the cells, any more or less O than a stoichiometric face has was priced at whichever end of the semiconductor's range of chemical potentials favours it least", "the search could add or remove outer atoms, so the element that meets the contact needn't be the one that usually ends this face"], "caution": "Some of these results are doubtful; see the notes after them.", "electron_barrier_eV": -0.02, "hole_barrier_eV": 2.52, "hse06_band_gap_eV": 2.5, "interface_energy_J_per_m2": -1.49, "interface_energy_with_no_reservoir_J_per_m2": 0.38, "values_are": "means over the cells", "cells_without_a_result": 0, "barrier_standard_error_eV": 0.72, "barrier_standard_error_is": "from these cells' scatter", "chemical_potentials_against_the_elements_eV": {"Zn": -1.64, "O": -1.64, "Zr": -0.89, "Ni": -0.3}, "cells": [{"contact_face": "(0001)", "contact_strains_percent": [6.5, 6.5], "area_angstrom2": 27.3, "formula": "Ni24O27Zn26Zr12", "electron_barrier_eV": 0.7, "hole_barrier_eV": 1.8, "interface_energy_J_per_m2": -1.41, "rough_electron_barrier_at_the_opposite_face_eV": -0.49, "depth_of_the_deepest_atom_whose_bonding_differs_from_the_bulks_angstrom": 5.2, "k_mesh": [6, 6, 1], "largest_force_eV_per_angstrom": 0.076, "relaxation_settled": true, "thickest_mixed_layer_angstrom": 2.6, "contact_atoms": 36, "contact_atoms_over_3.6_angstrom_from_the_semiconductors": 24, "structure_from_the_learned_potential": {"lattice_angstrom": [[0.0, 5.61, 0.0], [-4.858, -2.805, 0.0], [-2.168, -1.817, 42.954]], "species": ["Zr", "Ni", "Ni", "Ni", "Ni", "Ni", "Ni", "Zr", "O", "Zr", "Zr", "O", "O", "Zn", "Zn", "Zn", "O", "O", "O", "Zn", "Zn", "Zn", "O", "O", "O", "Zn", "Zn", "Zn", "O", "O", "O", "Zn", "Zn", "Zn", "O", "O", "O", "Zn", "Zn", "Zn", "O", "O", "O", "Zn", "Zn", "Zn", "O", "O", "O", "Zn", "Zn", "Zn", "Zn", "Zn", "Zn", "O", "O", "O", "Zr", "Zr", "O", "O", "O", "Zn", "Zn", "Zr", "Ni", "Ni", "Ni", "Ni", "Ni", "Ni", "Zr", "Ni", "Ni", "Ni", "Zr", "Ni", "Ni", "Ni", "Zr", "Ni", "Ni", "Ni", "Zr", "Ni", "Ni", "Ni", "Zr"], "cartesian_positions_angstrom": [[-3.24, -1.04, -16.669], [-0.715, 3.247, -16.622], [-3.383, 1.73, -16.574], [-0.69, 0.135, -16.516], [-1.57, 4.333, -14.608], [-3.914, 3.111, -14.579], [-4.217, 0.531, -14.574], [-1.602, 1.665, -14.501], [-1.613, 0.726, -12.688], [-3.185, -0.656, -12.493], [-0.066, 4.949, -12.399], [-4.032, -2.07, -11.18], [-4.043, 0.711, -11.156], [-0.404, 1.996, -10.122], [-2.789, 1.95, -10.111], [-1.642, 4.468, -10.037], [-3.261, 1.877, -8.18], [-4.829, -0.924, -8.183], [-1.622, 4.657, -8.118], [-4.849, -2.786, -7.524], [-3.249, 0.019, -7.512], [-1.617, 2.769, -7.477], [-3.239, 0.004, -5.548], [-0.0, 0.004, -5.557], [-1.619, 2.802, -5.529], [0.006, 1.866, -4.894], [-1.618, 4.68, -4.901], [-3.248, 1.869, -4.895], [0.0, 1.87, -2.929], [-1.619, 4.675, -2.929], [-3.239, 1.87, -2.929], [-3.239, 0.0, -2.296], [0.0, 0.0, -2.296], [-1.619, 2.805, -2.296], [-3.239, 0.0, -0.316], [0.0, 0.0, -0.316], [-1.619, 2.805, -0.316], [0.0, 1.87, 0.316], [-1.619, 4.675, 0.316], [-3.239, 1.87, 0.316], [0.0, 1.87, 2.296], [-1.619, 4.675, 2.296], [-3.239, 1.87, 2.296], [-3.239, 0.0, 2.929], [0.0, 0.0, 2.929], [-1.619, 2.805, 2.929], [-3.203, -0.006, 4.911], [-0.044, 0.02, 4.91], [-1.618, 2.795, 4.93], [-0.006, 1.884, 5.557], [-1.611, 4.643, 5.642], [-3.254, 1.867, 5.608], [-3.611, 0.167, 7.615], [-3.77, 3.077, 7.687], [-1.496, 4.209, 8.272], [-0.158, 5.537, 9.207], [-2.732, 1.093, 9.221], [-1.37, 3.357, 10.232], [-1.073, 1.279, 10.49], [-4.265, 1.318, 10.579], [-4.083, -0.687, 10.938], [-2.637, 1.48, 11.881], [-0.391, 5.464, 11.934], [-2.094, 3.408, 12.292], [-3.823, -0.344, 12.89], [-0.51, 5.466, 14.041], [-2.858, 1.448, 14.278], [-0.733, 2.741, 14.365], [-2.824, 3.93, 14.438], [-1.411, 1.416, 16.279], [-3.647, 2.692, 16.292], [-1.378, 4.035, 16.342], [-3.773, -0.067, 16.323], [-0.72, 2.711, 18.316], [-2.864, 1.475, 18.317], [-2.872, 3.957, 18.314], [-0.526, 5.537, 18.353], [-1.432, 1.472, 20.339], [-1.431, 3.966, 20.331], [-3.588, 2.717, 20.336], [-3.771, -0.087, 20.317], [-0.703, 2.722, 22.339], [-2.879, 1.461, 22.341], [-2.872, 3.97, 22.34], [-0.53, 5.522, 22.348], [-1.434, 1.486, 24.339], [-1.437, 3.96, 24.358], [-3.585, 2.722, 24.352], [-3.769, -0.103, 24.355]]}, "structure_relaxed_in_r2scan": {"lattice_angstrom": [[0.0, 5.61, 0.0], [-4.858, -2.805, 0.0], [-2.109, -1.933, 43.401]], "species": ["Zr", "Ni", "Ni", "Ni", "Ni", "Ni", "Ni", "Zr", "O", "Zr", "Zr", "O", "O", "Zn", "Zn", "Zn", "O", "O", "O", "Zn", "Zn", "Zn", "O", "O", "O", "Zn", "Zn", "Zn", "O", "O", "O", "Zn", "Zn", "Zn", "O", "O", "O", "Zn", "Zn", "Zn", "O", "O", "O", "Zn", "Zn", "Zn", "O", "O", "O", "Zn", "Zn", "Zn", "Zn", "Zn", "Zn", "O", "O", "O", "Zr", "Zr", "O", "O", "O", "Zn", "Zn", "Zr", "Ni", "Ni", "Ni", "Ni", "Ni", "Ni", "Zr", "Ni", "Ni", "Ni", "Zr", "Ni", "Ni", "Ni", "Zr", "Ni", "Ni", "Ni", "Zr", "Ni", "Ni", "Ni", "Zr"], "cartesian_positions_angstrom": [[-3.256, -0.93, -16.659], [-0.733, 3.351, -16.644], [-3.38, 1.839, -16.592], [-0.716, 0.291, -16.542], [-1.569, 4.483, -14.638], [-3.906, 3.206, -14.584], [-4.223, 0.633, -14.55], [-1.596, 1.816, -14.488], [-1.609, 0.734, -12.727], [-3.207, -0.553, -12.482], [-0.046, 5.049, -12.367], [-4.003, -2.013, -11.128], [-4.046, 0.762, -11.098], [-0.394, 1.986, -10.082], [-2.774, 1.908, -10.061], [-1.651, 4.308, -10.097], [-3.263, 1.825, -8.133], [-4.829, -0.973, -8.139], [-1.628, 4.605, -8.163], [-4.87, -2.844, -7.535], [-3.231, -0.04, -7.511], [-1.618, 2.736, -7.469], [-3.235, -0.024, -5.539], [-0.006, -0.024, -5.555], [-1.619, 2.779, -5.519], [0.008, 1.84, -4.899], [-1.617, 4.656, -4.896], [-3.251, 1.846, -4.9], [0.0, 1.87, -2.929], [-1.619, 4.675, -2.929], [-3.239, 1.87, -2.929], [-3.239, 0.0, -2.296], [0.0, 0.0, -2.296], [-1.619, 2.805, -2.296], [-3.239, 0.0, -0.316], [0.0, 0.0, -0.316], [-1.619, 2.805, -0.316], [0.0, 1.87, 0.316], [-1.619, 4.675, 0.316], [-3.239, 1.87, 0.316], [0.0, 1.87, 2.296], [-1.619, 4.675, 2.296], [-3.239, 1.87, 2.296], [-3.239, 0.0, 2.929], [0.0, 0.0, 2.929], [-1.619, 2.805, 2.929], [-3.204, 0.041, 4.865], [0.02, 0.06, 4.877], [-1.591, 2.813, 4.898], [0.024, 1.92, 5.635], [-1.584, 4.724, 5.521], [-3.21, 1.891, 5.618], [-3.464, 0.149, 7.597], [-4.08, 3.109, 7.606], [-1.457, 3.854, 7.79], [-0.018, 5.725, 9.394], [-2.976, 0.617, 9.447], [-1.114, 3.035, 9.479], [-1.294, 1.25, 10.48], [-4.541, 1.305, 10.616], [-5.098, -0.285, 11.805], [-2.864, 1.491, 11.836], [-0.612, 5.402, 12.044], [-2.022, 2.85, 12.977], [-3.559, -0.226, 13.039], [-0.517, 5.453, 14.171], [-2.924, 1.32, 14.802], [-0.433, 2.748, 14.819], [-2.859, 4.038, 14.769], [-1.328, 1.405, 16.661], [-3.616, 2.719, 16.673], [-1.331, 4.029, 16.688], [-3.694, -0.091, 16.815], [-0.67, 2.709, 18.715], [-2.806, 1.487, 18.714], [-2.811, 3.943, 18.714], [-0.482, 5.519, 18.677], [-1.37, 1.45, 20.737], [-1.374, 3.978, 20.733], [-3.57, 2.719, 20.733], [-3.72, -0.08, 20.699], [-0.643, 2.715, 22.745], [-2.84, 1.452, 22.744], [-2.842, 3.983, 22.744], [-0.494, 5.512, 22.75], [-1.383, 1.472, 24.758], [-1.39, 3.966, 24.775], [-3.561, 2.725, 24.768], [-3.726, -0.095, 24.78]]}}, {"contact_face": "(10-10)", "contact_strains_percent": [6.5, 1.2], "area_angstrom2": 72.7, "formula": "Ni57O81Zn72Zr25", "electron_barrier_eV": -0.75, "hole_barrier_eV": 3.25, "interface_energy_J_per_m2": -1.57, "rough_electron_barrier_at_the_opposite_face_eV": 0.28, "depth_of_the_deepest_atom_whose_bonding_differs_from_the_bulks_angstrom": 5.4, "k_mesh": [6, 2, 1], "largest_force_eV_per_angstrom": 0.07, "relaxation_settled": true, "thickest_mixed_layer_angstrom": 2.3, "contact_atoms": 82, "contact_atoms_over_3.6_angstrom_from_the_semiconductors": 48, "structure_from_the_learned_potential": {"lattice_angstrom": [[0.0, 5.61, 0.0], [-12.955, 0.0, 0.0], [3.88, 2.078, 40.751]], "species": ["Ni", "Ni", "Ni", "Ni", "Ni", "Ni", "Ni", "Ni", "Ni", "Zr", "Zr", "Zr", "Zn", "O", "O", "Ni", "Zr", "Zr", "O", "O", "O", "Ni", "Zn", "O", "Zr", "O", "Zr", "O", "O", "Zn", "Zn", "Zn", "Zn", "Zn", "Zn", "O", "O", "O", "O", "O", "O", "O", "O", "Zn", "Zn", "Zn", "Zn", "Zn", "Zn", "Zn", "Zn", "O", "O", "O", "O", "O", "O", "O", "O", "Zn", "Zn", "Zn", "Zn", "Zn", "Zn", "Zn", "Zn", "O", "O", "O", "O", "O", "O", "O", "O", "Zn", "Zn", "Zn", "Zn", "Zn", "Zn", "Zn", "Zn", "O", "O", "O", "O", "O", "O", "O", "O", "Zn", "Zn", "Zn", "Zn", "Zn", "Zn", "Zn", "Zn", "O", "O", "O", "O", "O", "O", "O", "O", "Zn", "Zn", "Zn", "Zn", "Zn", "Zn", "Zn", "Zn", "O", "O", "O", "O", "O", "O", "O", "O", "Zn", "Zn", "Zn", "Zn", "Zn", "Zn", "Zn", "Zn", "Zn", "Zn", "Zn", "O", "O", "O", "O", "Zn", "O", "O", "Zn", "Zn", "Zn", "O", "Zn", "O", "Zn", "O", "O", "Zn", "O", "Zn", "O", "O", "Zn", "Zn", "Zn", "Zn", "O", "Zn", "O", "O", "O", "O", "O", "O", "Zr", "Zr", "Zr", "O", "O", "O", "Ni", "O", "Zr", "Zr", "Zr", "Ni", "Ni", "Ni", "Ni", "Ni", "Ni", "Ni", "Ni", "Ni", "Ni", "Ni", "Ni", "Ni", "Ni", "Ni", "Ni", "Ni", "Ni", "Zr", "Zr", "Zr", "Zr", "Zr", "Zr", "Ni", "Ni", "Ni", "Ni", "Ni", "Ni", "Ni", "Ni", "Ni", "Ni", "Ni", "Ni", "Ni", "Ni", "Ni", "Ni", "Ni", "Ni", "Zr", "Zr", "Zr", "Zr", "Zr", "Zr", "Ni", "Ni", "Ni", "Ni", "Ni", "Ni", "Ni", "Ni", "Ni"], "cartesian_positions_angstrom": [[-8.506, 4.602, -14.998], [-4.198, 4.424, -15.008], [-8.446, 2.063, -14.972], [-4.151, 2.009, -14.965], [-12.799, 4.628, -14.781], [-12.843, 1.805, -14.717], [-6.411, 3.332, -14.45], [-10.631, 3.341, -14.263], [-2.035, 3.061, -14.212], [-2.176, 0.174, -13.98], [-6.178, 0.472, -14.054], [-10.476, 0.602, -13.966], [-12.708, 3.341, -12.786], [-9.81, 2.383, -12.757], [-6.445, 4.302, -12.731], [-12.887, 0.378, -12.605], [-4.54, 3.314, -12.526], [-8.482, 3.941, -12.463], [-5.616, 1.481, -12.338], [-9.73, 5.556, -12.144], [-2.885, 4.686, -12.09], [-4.034, 0.545, -11.958], [-1.774, 2.092, -11.938], [-8.033, 2.618, -10.799], [-9.722, 1.526, -10.668], [-12.606, 0.026, -10.676], [-1.539, 4.96, -10.546], [-4.874, 3.176, -10.447], [-11.262, 2.757, -10.499], [-6.33, 1.682, -10.194], [-0.109, 2.101, -10.143], [-3.394, 1.828, -10.006], [-5.239, 5.036, -9.939], [-10.88, 4.589, -9.956], [-8.137, 4.852, -9.761], [-1.648, 4.733, -8.467], [-9.682, 1.776, -8.393], [-6.474, 1.888, -8.161], [-0.026, 1.876, -8.18], [-3.246, 1.937, -8.093], [-4.847, 4.751, -8.012], [-11.356, 4.62, -8.04], [-8.05, 4.639, -7.86], [-11.284, 2.708, -7.562], [-4.907, 2.868, -7.496], [-0.0, 5.616, -7.555], [-8.131, 2.707, -7.521], [-1.603, 2.868, -7.548], [-3.213, 0.051, -7.499], [-9.74, 5.608, -7.454], [-6.453, 0.081, -7.375], [-9.739, -0.005, -5.51], [-11.332, 2.77, -5.589], [-6.472, 0.015, -5.439], [-8.121, 2.771, -5.551], [-3.2, 0.02, -5.553], [-4.852, 2.819, -5.526], [-0.016, -0.001, -5.593], [-1.607, 2.837, -5.594], [-11.361, 4.642, -4.919], [-0.004, 1.864, -4.916], [-8.106, 4.649, -4.91], [-9.729, 1.859, -4.88], [-4.829, 4.689, -4.894], [-6.478, 1.902, -4.881], [-1.608, 4.681, -4.886], [-3.227, 1.896, -4.907], [-11.336, 4.675, -2.929], [0.0, 1.87, -2.929], [-8.097, 4.675, -2.929], [-9.716, 1.87, -2.929], [-4.858, 4.675, -2.929], [-6.478, 1.87, -2.929], [-1.619, 4.675, -2.929], [-3.239, 1.87, -2.929], [-9.716, 0.0, -2.296], [-11.336, 2.805, -2.296], [-6.478, 0.0, -2.296], [-8.097, 2.805, -2.296], [-3.239, 0.0, -2.296], [-4.858, 2.805, -2.296], [0.0, 0.0, -2.296], [-1.619, 2.805, -2.296], [-9.716, 0.0, -0.316], [-11.336, 2.805, -0.316], [-6.478, 0.0, -0.316], [-8.097, 2.805, -0.316], [-3.239, 0.0, -0.316], [-4.858, 2.805, -0.316], [0.0, 0.0, -0.316], [-1.619, 2.805, -0.316], [-11.336, 4.675, 0.316], [0.0, 1.87, 0.316], [-8.097, 4.675, 0.316], [-9.716, 1.87, 0.316], [-4.858, 4.675, 0.316], [-6.478, 1.87, 0.316], [-1.619, 4.675, 0.316], [-3.239, 1.87, 0.316], [-11.336, 4.675, 2.296], [0.0, 1.87, 2.296], [-8.097, 4.675, 2.296], [-9.716, 1.87, 2.296], [-4.858, 4.675, 2.296], [-6.478, 1.87, 2.296], [-1.619, 4.675, 2.296], [-3.239, 1.87, 2.296], [-9.716, 0.0, 2.929], [-11.336, 2.805, 2.929], [-6.478, 0.0, 2.929], [-8.097, 2.805, 2.929], [-3.239, 0.0, 2.929], [-4.858, 2.805, 2.929], [0.0, 0.0, 2.929], [-1.619, 2.805, 2.929], [-9.731, -0.039, 5.015], [-11.341, 2.764, 4.947], [-6.505, 0.095, 4.875], [-8.078, 2.808, 4.956], [-3.234, 0.025, 4.915], [-4.849, 2.874, 4.906], [-0.003, -0.05, 4.947], [-1.625, 2.772, 4.921], [-11.38, 4.615, 5.556], [-0.035, 1.826, 5.517], [-8.035, 4.68, 5.325], [-9.698, 1.876, 5.504], [-4.888, 4.728, 5.68], [-6.402, 1.939, 5.59], [-1.659, 4.632, 5.492], [-3.28, 1.902, 5.548], [-9.643, 5.509, 7.815], [-3.469, 5.447, 7.697], [-6.198, 5.396, 7.705], [-12.982, 1.765, 7.522], [-6.388, 1.802, 7.587], [-9.633, 1.803, 7.522], [-3.268, 1.801, 7.574], [-0.136, 5.508, 8.084], [-11.33, 4.574, 7.654], [-1.719, 4.549, 7.524], [-11.327, 2.599, 8.081], [-1.648, 2.687, 8.207], [-7.992, 2.64, 8.243], [-7.992, 4.666, 8.255], [-4.825, 2.71, 8.397], [-4.787, 4.672, 8.885], [-11.332, 4.419, 10.212], [-0.036, -0.271, 10.077], [-11.264, 2.521, 10.09], [-1.355, 4.243, 11.004], [-8.01, 2.628, 10.242], [-8.108, 4.602, 10.379], [-4.784, 2.491, 10.416], [-1.504, 2.474, 10.218], [-4.784, 4.49, 10.803], [-9.636, 1.81, 10.913], [-12.836, 1.54, 10.866], [-3.147, 1.68, 10.991], [-9.864, 5.379, 10.899], [-6.45, 1.858, 11.138], [-6.559, -0.211, 11.243], [-2.982, 5.302, 11.252], [-12.141, 1.166, 12.653], [-9.17, 1.557, 12.805], [-3.6, 1.658, 13.027], [-6.357, 1.904, 13.133], [-10.49, -0.031, 13.184], [-2.839, 5.322, 13.385], [-6.725, -0.103, 13.386], [-4.846, 4.51, 13.352], [-8.554, 4.514, 13.398], [-0.971, 4.098, 13.196], [-2.197, 2.707, 13.451], [-10.978, 3.575, 13.698], [-12.649, 2.417, 14.275], [-4.881, 2.548, 14.537], [-9.005, 2.678, 14.507], [-0.418, 5.286, 14.866], [-4.712, 5.314, 15.201], [-8.798, 5.389, 15.191], [-2.45, 1.043, 15.567], [-11.068, 4.173, 15.585], [-10.972, 0.938, 15.622], [-2.513, 4.012, 15.64], [-6.778, 1.007, 15.794], [-6.798, 4.099, 15.814], [-4.591, 3.931, 17.097], [-8.953, 3.963, 17.095], [-0.282, 4.03, 16.892], [-4.588, 1.109, 17.031], [-8.931, 1.117, 17.07], [-0.251, 0.992, 16.817], [-6.763, 5.349, 17.831], [-11.08, 5.307, 17.69], [-2.45, 5.34, 17.635], [-6.763, 2.541, 17.815], [-11.129, 2.527, 17.682], [-2.392, 2.508, 17.697], [-4.59, 5.35, 19.293], [-8.941, 5.335, 19.317], [-0.281, 5.327, 19.199], [-4.582, 2.528, 19.349], [-8.948, 2.527, 19.357], [-0.273, 2.521, 19.294], [-6.77, 1.271, 20.084], [-11.088, 1.256, 20.014], [-2.431, 1.27, 19.998], [-6.771, 3.804, 20.081], [-11.086, 3.773, 20.022], [-2.433, 3.79, 19.99], [-4.606, 1.275, 21.437], [-8.936, 1.277, 21.455], [-0.273, 1.254, 21.386], [-4.608, 3.803, 21.421], [-8.932, 3.774, 21.461], [-0.276, 3.782, 21.385], [-6.784, 2.538, 22.162], [-11.077, 2.509, 22.118], [-2.435, 2.542, 22.088], [-6.8, 5.348, 22.216], [-11.052, 5.308, 22.18], [-2.437, 5.332, 22.119], [-4.619, 2.596, 23.719], [-8.943, 2.513, 23.8], [-0.258, 2.509, 23.694], [-4.607, 5.373, 23.716], [-8.937, 5.302, 23.921], [-0.272, 5.302, 23.679], [-6.795, 4.074, 24.474], [-11.079, 3.981, 24.482], [-2.419, 4.044, 24.407], [-6.803, 1.051, 24.488], [-11.075, 0.918, 24.509], [-2.446, 1.09, 24.319]]}, "structure_relaxed_in_r2scan": {"lattice_angstrom": [[0.0, 5.61, 0.0], [-12.955, 0.0, 0.0], [3.889, 2.084, 40.738]], "species": ["Ni", "Ni", "Ni", "Ni", "Ni", "Ni", "Ni", "Ni", "Ni", "Zr", "Zr", "Zr", "Zn", "O", "O", "Ni", "Zr", "Zr", "O", "O", "O", "Ni", "Zn", "O", "Zr", "O", "Zr", "O", "O", "Zn", "Zn", "Zn", "Zn", "Zn", "Zn", "O", "O", "O", "O", "O", "O", "O", "O", "Zn", "Zn", "Zn", "Zn", "Zn", "Zn", "Zn", "Zn", "O", "O", "O", "O", "O", "O", "O", "O", "Zn", "Zn", "Zn", "Zn", "Zn", "Zn", "Zn", "Zn", "O", "O", "O", "O", "O", "O", "O", "O", "Zn", "Zn", "Zn", "Zn", "Zn", "Zn", "Zn", "Zn", "O", "O", "O", "O", "O", "O", "O", "O", "Zn", "Zn", "Zn", "Zn", "Zn", "Zn", "Zn", "Zn", "O", "O", "O", "O", "O", "O", "O", "O", "Zn", "Zn", "Zn", "Zn", "Zn", "Zn", "Zn", "Zn", "O", "O", "O", "O", "O", "O", "O", "O", "Zn", "Zn", "Zn", "Zn", "Zn", "Zn", "Zn", "Zn", "Zn", "Zn", "Zn", "O", "O", "O", "O", "Zn", "O", "O", "Zn", "Zn", "Zn", "O", "Zn", "O", "Zn", "O", "O", "Zn", "O", "Zn", "O", "O", "Zn", "Zn", "Zn", "Zn", "O", "Zn", "O", "O", "O", "O", "O", "O", "Zr", "Zr", "Zr", "O", "O", "O", "Ni", "O", "Zr", "Zr", "Zr", "Ni", "Ni", "Ni", "Ni", "Ni", "Ni", "Ni", "Ni", "Ni", "Ni", "Ni", "Ni", "Ni", "Ni", "Ni", "Ni", "Ni", "Ni", "Zr", "Zr", "Zr", "Zr", "Zr", "Zr", "Ni", "Ni", "Ni", "Ni", "Ni", "Ni", "Ni", "Ni", "Ni", "Ni", "Ni", "Ni", "Ni", "Ni", "Ni", "Ni", "Ni", "Ni", "Zr", "Zr", "Zr", "Zr", "Zr", "Zr", "Ni", "Ni", "Ni", "Ni", "Ni", "Ni", "Ni", "Ni", "Ni"], "cartesian_positions_angstrom": [[-8.52, 4.576, -15.022], [-4.232, 4.412, -15.041], [-8.437, 2.072, -14.99], [-4.197, 2.026, -14.988], [-12.829, 4.601, -14.786], [-12.88, 1.83, -14.706], [-6.417, 3.318, -14.455], [-10.653, 3.361, -14.238], [-2.088, 3.066, -14.233], [-2.219, 0.192, -14.061], [-6.168, 0.471, -14.025], [-10.441, 0.656, -13.966], [-12.748, 3.327, -12.799], [-9.881, 2.404, -12.662], [-6.445, 4.282, -12.72], [-12.888, 0.31, -12.601], [-4.57, 3.304, -12.514], [-8.49, 3.93, -12.537], [-5.629, 1.443, -12.298], [-9.662, 5.566, -12.162], [-2.819, 4.553, -12.172], [-3.935, 0.501, -11.942], [-1.779, 2.069, -11.965], [-8.056, 2.79, -10.714], [-9.687, 1.575, -10.644], [-12.674, 0.037, -10.678], [-1.595, 4.973, -10.537], [-4.87, 3.152, -10.427], [-11.231, 2.767, -10.364], [-6.422, 1.613, -10.235], [-0.107, 2.133, -10.168], [-3.492, 1.724, -9.981], [-5.116, 5.037, -9.946], [-10.868, 4.646, -9.931], [-8.0, 4.91, -9.769], [-1.653, 4.725, -8.456], [-9.663, 1.788, -8.331], [-6.462, 1.872, -8.152], [-0.038, 1.885, -8.173], [-3.237, 1.937, -8.067], [-4.842, 4.742, -7.983], [-11.373, 4.631, -7.994], [-8.043, 4.625, -7.853], [-11.279, 2.712, -7.594], [-4.911, 2.857, -7.512], [-0.009, 5.636, -7.562], [-8.109, 2.706, -7.52], [-1.604, 2.873, -7.553], [-3.214, 0.053, -7.497], [-9.723, 5.598, -7.485], [-6.453, 0.072, -7.38], [-9.735, -0.008, -5.509], [-11.331, 2.77, -5.581], [-6.467, 0.012, -5.426], [-8.114, 2.768, -5.527], [-3.198, 0.016, -5.537], [-4.851, 2.813, -5.517], [-0.022, 0.003, -5.578], [-1.606, 2.837, -5.578], [-11.355, 4.643, -4.944], [0.003, 1.87, -4.927], [-8.107, 4.65, -4.924], [-9.728, 1.855, -4.894], [-4.829, 4.683, -4.906], [-6.475, 1.897, -4.889], [-1.604, 4.681, -4.89], [-3.226, 1.894, -4.918], [-11.336, 4.675, -2.929], [0.0, 1.87, -2.929], [-8.097, 4.675, -2.929], [-9.716, 1.87, -2.929], [-4.858, 4.675, -2.929], [-6.478, 1.87, -2.929], [-1.619, 4.675, -2.929], [-3.239, 1.87, -2.929], [-9.716, 0.0, -2.296], [-11.336, 2.805, -2.296], [-6.478, 0.0, -2.296], [-8.097, 2.805, -2.296], [-3.239, 0.0, -2.296], [-4.858, 2.805, -2.296], [0.0, 0.0, -2.296], [-1.619, 2.805, -2.296], [-9.716, 0.0, -0.316], [-11.336, 2.805, -0.316], [-6.478, 0.0, -0.316], [-8.097, 2.805, -0.316], [-3.239, 0.0, -0.316], [-4.858, 2.805, -0.316], [0.0, 0.0, -0.316], [-1.619, 2.805, -0.316], [-11.336, 4.675, 0.316], [0.0, 1.87, 0.316], [-8.097, 4.675, 0.316], [-9.716, 1.87, 0.316], [-4.858, 4.675, 0.316], [-6.478, 1.87, 0.316], [-1.619, 4.675, 0.316], [-3.239, 1.87, 0.316], [-11.336, 4.675, 2.296], [0.0, 1.87, 2.296], [-8.097, 4.675, 2.296], [-9.716, 1.87, 2.296], [-4.858, 4.675, 2.296], [-6.478, 1.87, 2.296], [-1.619, 4.675, 2.296], [-3.239, 1.87, 2.296], [-9.716, 0.0, 2.929], [-11.336, 2.805, 2.929], [-6.478, 0.0, 2.929], [-8.097, 2.805, 2.929], [-3.239, 0.0, 2.929], [-4.858, 2.805, 2.929], [0.0, 0.0, 2.929], [-1.619, 2.805, 2.929], [-9.716, -0.043, 4.989], [-11.339, 2.76, 4.933], [-6.508, 0.126, 4.847], [-8.082, 2.824, 4.94], [-3.256, -0.004, 4.934], [-4.836, 2.858, 4.898], [-0.005, -0.058, 4.934], [-1.623, 2.761, 4.915], [-11.364, 4.617, 5.559], [-0.025, 1.821, 5.529], [-8.011, 4.689, 5.386], [-9.688, 1.873, 5.508], [-4.924, 4.706, 5.642], [-6.414, 1.947, 5.61], [-1.657, 4.624, 5.515], [-3.272, 1.882, 5.564], [-9.654, 5.524, 7.873], [-3.363, 5.509, 7.861], [-6.258, 5.358, 7.692], [-12.968, 1.767, 7.524], [-6.391, 1.776, 7.59], [-9.63, 1.801, 7.513], [-3.242, 1.821, 7.585], [-0.094, 5.515, 8.127], [-11.32, 4.572, 7.625], [-1.686, 4.559, 7.536], [-11.312, 2.607, 8.105], [-1.614, 2.702, 8.249], [-7.989, 2.631, 8.275], [-8.036, 4.656, 8.333], [-4.842, 2.718, 8.392], [-4.773, 4.684, 8.832], [-11.338, 4.395, 10.289], [-0.031, -0.285, 10.106], [-11.25, 2.504, 10.102], [-1.336, 4.237, 11.08], [-8.005, 2.592, 10.259], [-8.116, 4.574, 10.433], [-4.78, 2.49, 10.379], [-1.492, 2.475, 10.238], [-4.788, 4.488, 10.796], [-9.628, 1.801, 10.969], [-12.831, 1.535, 10.906], [-3.148, 1.687, 11.003], [-9.868, 5.37, 10.93], [-6.432, 1.826, 11.136], [-6.55, -0.239, 11.248], [-2.986, 5.295, 11.237], [-12.153, 1.155, 12.68], [-9.153, 1.537, 12.84], [-3.566, 1.686, 12.999], [-6.285, 1.878, 13.093], [-10.496, -0.047, 13.21], [-2.868, 5.338, 13.408], [-6.731, -0.106, 13.404], [-4.852, 4.478, 13.316], [-8.56, 4.49, 13.391], [-0.937, 4.127, 13.173], [-2.162, 2.733, 13.464], [-10.986, 3.562, 13.678], [-12.639, 2.421, 14.307], [-4.878, 2.55, 14.537], [-9.031, 2.693, 14.536], [-0.462, 5.304, 14.857], [-4.708, 5.326, 15.198], [-8.805, 5.391, 15.206], [-2.474, 1.084, 15.568], [-11.063, 4.17, 15.612], [-10.987, 0.921, 15.65], [-2.537, 4.027, 15.639], [-6.781, 1.012, 15.799], [-6.802, 4.126, 15.817], [-4.604, 3.942, 17.093], [-8.964, 3.991, 17.123], [-0.303, 4.048, 16.898], [-4.599, 1.097, 17.03], [-8.933, 1.087, 17.084], [-0.268, 0.991, 16.821], [-6.769, 5.356, 17.853], [-11.086, 5.316, 17.726], [-2.459, 5.347, 17.644], [-6.774, 2.547, 17.804], [-11.134, 2.532, 17.698], [-2.409, 2.513, 17.705], [-4.6, 5.357, 19.306], [-8.935, 5.339, 19.349], [-0.295, 5.33, 19.208], [-4.593, 2.535, 19.345], [-8.952, 2.526, 19.374], [-0.281, 2.52, 19.297], [-6.772, 1.289, 20.083], [-11.091, 1.262, 20.018], [-2.44, 1.279, 19.987], [-6.772, 3.802, 20.08], [-11.089, 3.773, 20.021], [-2.441, 3.792, 19.974], [-4.607, 1.29, 21.439], [-8.933, 1.287, 21.476], [-0.28, 1.257, 21.386], [-4.611, 3.8, 21.419], [-8.929, 3.772, 21.478], [-0.281, 3.783, 21.383], [-6.785, 2.543, 22.17], [-11.078, 2.512, 22.124], [-2.442, 2.546, 22.076], [-6.796, 5.355, 22.191], [-11.057, 5.312, 22.149], [-2.444, 5.336, 22.076], [-4.627, 2.606, 23.709], [-8.937, 2.522, 23.808], [-0.275, 2.512, 23.677], [-4.606, 5.382, 23.672], [-8.936, 5.308, 23.907], [-0.285, 5.304, 23.625], [-6.783, 4.11, 24.47], [-11.091, 3.985, 24.448], [-2.422, 4.045, 24.378], [-6.8, 1.059, 24.494], [-11.083, 0.92, 24.481], [-2.462, 1.071, 24.292]]}}], "notes_on_the_results": {"notes": ["in cells 1 and 2 one or more of the contact's atoms have at least four O neighbours, as in their oxide, which the mixed layer's thickness can miss; the barrier is that of this reacted interface", "in cell 2 the two interfaces together hold much more O than the semiconductor's formula gives, as the search could add and remove atoms; a real contact with less O to draw on could have another barrier", "at electron barriers under 0.37 eV the Fermi level is inside r²SCAN's own conduction band, whose electrons may hold the barrier up", "in all of its cells the two crystals have mixed, so the interface isn't abrupt: the barrier there is that of the mixed layer found, and not of the contact's own crystal and face, and the interface energy includes the heat of that reaction, as far as this thin cell and short search let it go", "the search could add or remove atoms at the chemical potentials given, as if from a reservoir, and the interface energy includes what that gained; had the two crystals been their only source, with pure elements left over, the same cells would give 0.38 J/m², or less if those elements reacted in turn"]}, "run_times": ["structure search with the learned potential PET-MAD, 3 runs (89 to 235 atoms): 458 to 1,260 s each on 16 vCPUs (AMD EPYC).", "r²SCAN relaxation in our DFT code, 2 runs (89 to 235 atoms): 526 to 633 s each on 16 vCPUs (Intel Xeon).", "r²SCAN single point in our DFT code (89 atoms): 437 s on 16 vCPUs (AMD EPYC).", "r²SCAN single point in our DFT code (235 atoms): 306 s on 60 vCPUs (AMD EPYC)."]}